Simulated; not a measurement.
{"formula": "Ti2NbCo", "space_group": "P4/mmm", "property": "magnetic ground state among collinear orders", "method": {"name": "r²SCAN", "program": "dft", "known_error": "On metals of V to Ni other than oxides and halides in our tests, it told rightly whether a magnet has a net moment or is an antiferromagnet in 82 of 96, made strong magnets' net moments 14% too large on average, and gave moments to 13 of 22 that have no magnetic order. Its competing phases and elements may have used any of our builds. Put on one zero, their energies agreed within 0.13 meV per atom in nine of ten, but about one magnetic run in fifty ended in another state."}, "notes": ["The moments are spins alone, and a site's is that within a sphere whose radius is about 0.4 of its atom's shortest bond.", "Moments that are too large can reverse the polarisation's sign, as they do in iron.", "r²SCAN puts the magnetic metals Cr, Fe and Co too low in energy beside many of their compounds, so one that has been made can seem unstable, most of all where that element is among its competing phases.", "In our tests r²SCAN made most magnetic metals' net moments too large, a few by over half. A weak moment can be several times too large, and even a large one may not be real."], "caution": "Some of these results are doubtful; see the notes after them.", "structure": {"cell": {"a": 2.971, "c": 7.022}, "sites": [["Ti", "2g", 0, 0, 0.2863], ["Nb", "1c", 0.5, 0.5, 0], ["Co", "1d", 0.5, 0.5, 0.5]], "relaxed_in": "r²SCAN", "starting_structure": "a calculated one from the Alexandria database"}, "values": {"magnetic_order": "ferromagnetic", "kind_of_order_is_decided_in_this_method": true, "net_moment_μB_per_formula_unit": 0.85, "magnetisation_T": 0.16, "site_moments_μB": {"Ti": -0.11, "Nb": -0.04, "Co": 1.34}, "spin_polarisation_at_fermi_level_percent": -9, "list_of_orders": [{"order": "parallel spins", "energy_meV_per_magnetic_atom": 0}, {"order": "spins opposed in none of the Co–Co pairs at 2.97 Å and half at 7.01 Å", "energy_meV_per_magnetic_atom": 5.3}, {"order": "spins opposed in none of the Co–Co pairs at 2.97 Å and all at 7.01 Å", "energy_meV_per_magnetic_atom": 18.4}, {"order": "spins opposed in half of the Co–Co pairs at 2.97 Å and none at 7.01 Å", "energy_meV_per_magnetic_atom": 52}, {"order": "spins opposed in all of the Co–Co pairs at 2.97 Å and none at 7.01 Å", "energy_meV_per_magnetic_atom": 77}]}, "ground_state": {"method": "r²SCAN", "program": "dft", "energy_above_hull_meV_per_atom": 45}, "notes_on_the_results": {"notes": ["By their coarse meshes of k-points, the list's energies can be several meV off.", "The polarisation is averaged over about 0.1 eV, and is negative since it favours the minority spin.", "This is the lowest state found from ten collinear starts. The list's distances and energies, per Co, are from rougher runs with fewer k-points, on the structure relaxed from parallel spins. With the full k-points, and relaxed only where that promised a gain, the best other state lies 6.2 meV per Co higher. The list leaves out further states, from +56 up."]}}